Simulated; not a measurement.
{"formula": "Cs2I4O11", "space_group": "P2_1/c", "property": "point defect", "of": {"defect": "C on O's site", "site": ["O", "4e", 0.0613, 0.7455, 0.7202]}, "method": {"name": "r²SCAN supercell at one k-point, searched from several starting structures in PBEsol, relaxed in VASP, given its energies by single points in our DFT code, corrected for its size, and set against HSE06's band edges", "program": "VASP 6.6.1 for the supercells' structures, with our DFT code for their energies, our DFT code for the band edges and the permittivity, and pydefect 0.10.1 for the correction", "known_error": "Twenty-four acceptors' levels were 0.26 eV from measured ones on average, and mostly too deep, and localised holes were up to 0.8 eV too deep; formation energies were 0.5 eV off for Schottky and Frenkel pairs, nearly all in halides, and a like calculation of neutral oxygen vacancies was 0.8 eV off. All those tests but the oxygen vacancies' had VASP's energies for the supercells, and not our DFT code's. The cells weren't relaxed again in our DFT code, which would usually change the energies only slightly. A capture's relaxation and emission peak are more sensitive to that."}, "notes": ["The remaining notes are on the crystal's structure and ground state.", "The gap in r²SCAN is typically 20 to 30% too narrow, by our tests."], "caution": "Some of these results are doubtful; see the notes after them.", "structure": {"cell": {"a": 12.818, "b": 7.474, "c": 16.241, "beta": 121.85}, "sites": [["Cs", "4e", 0.1247, 0.2459, 0.0606], ["Cs", "4e", 0.37, 0.2474, 0.4288], ["I", "4e", 0.009, 0.5166, 0.2343], ["I", "4e", 0.2324, 0.7207, 0.731], ["I", "4e", 0.27, 0.7232, 0.4953], ["I", "4e", 0.4929, 0.037, 0.738], ["O", "4e", 0.0613, 0.7455, 0.7202], ["O", "4e", 0.0776, 0.5317, 0.8936], ["O", "4e", 0.1074, 0.1147, 0.2501], ["O", "4e", 0.1583, 0.6781, 0.6033], ["O", "4e", 0.1635, 0.548, 0.4208], ["O", "4e", 0.2371, 0.5387, 0.2347], ["O", "4e", 0.3286, 0.7066, 0.9201], ["O", "4e", 0.3867, 0.1142, 0.2433], ["O", "4e", 0.3975, 0.0349, 0.6078], ["O", "4e", 0.3979, 0.5791, 0.5774], ["O", "4e", 0.4109, 0.7452, 0.7521]], "relaxed_in": "r²SCAN", "starting_structure": "a measured one from the Crystallography Open Database"}, "values": {"host_band_gap_eV": 4.33, "stable_charges": null, "transition_levels": [{"charges": "+4/+2", "above_valence_band_eV": null, "below_conduction_band_eV": null}, {"charges": "+2/+1", "above_valence_band_eV": null, "below_conduction_band_eV": null}, {"charges": "+1/0", "above_valence_band_eV": 1.89, "below_conduction_band_eV": 2.44}, {"charges": "0/-1", "above_valence_band_eV": null, "below_conduction_band_eV": null}, {"charges": "-1/-2", "above_valence_band_eV": 3.07, "below_conduction_band_eV": 1.26, "kind": "hole localised at the defect"}], "formation_energy_with_fermi_level_at_valence_band_top_eV": {"+4": -1.8, "+2": null, "+1": 2.42, "0": 4.31, "-1": 6.63, "-2": 9.7}, "formation_energy_with_fermi_level_in_mid_gap_eV": 4.31, "growth_for_these_energies": {"chemical_potentials_from_elements_at_0_K_eV": {"C": -4.09, "O": 0.0}, "in_equilibrium_with": ["solid CsIO₃ from the Materials Project", "solid CO₂ from the Materials Project"]}, "unpaired_electrons": {"+4": 0, "+2": 0, "+1": 1, "0": 0, "-1": 1, "-2": 0}}, "ground_state": {"method": "r²SCAN", "program": "our DFT code", "energy_above_hull_meV_per_atom": 0, "magnetic_order": "none"}, "notes_on_the_results": {"notes": ["Charges from +4 to −2 were calculated, in a supercell of 136 atoms whose images lie 14.8 Å apart. There, at one mean-value k-point, away from Γ, VASP relaxed 27 defect structures with PBEsol, and then, with r²SCAN, the best at each charge that the defect held. A relaxation stops, often at its first step in the second functional, once it is predicted to gain under 4 meV more in the first or 8 meV in the second, and that gain is counted. One that runs out of steps may have up to 50 meV left. The size correction (after Kumagai and Oba) uses a static permittivity of 9 to 34 by axis. Of the two sites on which it settled, it is on the one that is lowest at a charge of −2, by 1.97 eV in PBEsol. Its other charges were started only there, and on another site its levels may differ. Of the eleven sites that O has, only three were calculated.", "Aligned by the mean electrostatic potential, HSE06's valence-band top lies 0.59 eV below r²SCAN's, and its conduction-band bottom 0.26 eV above r²SCAN's, whose gap is 3.48 eV with the supercell's settings. These values leave out spin–orbit coupling, which narrows the ground state's gap by 0.07 eV. Unless it is said below, a deep level stays put while those edges move, so its depth changes by that edge's shift.", "The formation energies and levels are from single points in our DFT code with r²SCAN, at the same k-point, on the structures that VASP relaxed: the perfect cell's and the defect's at charges of +4, +3, +2, +1, 0, −1 and −2, and also as the trapped hole distorts it. The elements' energies are our DFT code's too, as the chemical potentials are. The structures, the spins, the orbitals that decide which states count and the relaxation that follows a capture are VASP's. So are r²SCAN's own gap and band edges above, and the energy by which the perfect crystal traps a carrier, which therefore compares only roughly with the energies here.", "The level (0/−1) isn't settled, since if the localised hole comes out too deep, it comes out too near the valence band. The crossing (0/−2) doesn't depend on that, and lies 2.70 eV above the valence-band top. At the level (−1/−2) the hole is localised on a pair of I that were 3.26 Å apart. Its energy is taken from the orbital that it empties, in the distorted cell with that orbital filled, since r²SCAN would spread it out, and moves with the valence-band top from r²SCAN to HSE06. In our tests holes that spread this far over their neighbours came out 0.2 to 0.3 eV too deep in a cell of the usual size.", "At a charge of −2, it has 2 O at 1.17 Å, where O had 2 I at 1.96 to 2.11 Å (of which 2 I are now 3.24 to 3.67 Å away), and lies 2.7 Å off the site, and 2 I atoms have moved 1.0 to 1.2 Å off their sites. At a charge of 0, it has 2 O at 1.17 Å, where O had 2 I at 1.96 to 2.11 Å (of which 2 I are now 3.19 to 3.82 Å away), and lies 2.6 Å off the site, and 2 I atoms have moved 1.1 to 1.3 Å off their sites. At a charge of +1, with one unpaired electron and 61% of the atoms' spin on one I and one O, it has 2 O at 1.17 Å, where O had 2 I at 1.96 to 2.11 Å (of which 2 I are now 3.22 to 3.87 Å away), and lies 2.6 Å off the site, and 2 I atoms have moved 1.1 to 1.4 Å off their sites. At a charge of +4, it has 3 O at 1.27 to 1.34 Å, where O had 2 I at 1.96 to 2.11 Å (of which 2 I are now 2.84 to 2.99 Å away), and lies 1.9 Å off the site, and 2 O atoms have moved 1.9 to 2.0 Å towards the defect's site. At a charge of −1 the defect has the localised hole. It is shared by two I, which close from 3.26 to 3.13 Å and hold 30% and 26% of its orbital. Another bond of 2.21 Å, between one I and one O, lengthens by 0.18 Å.", "By these energies the crystal can't form from I₂ and O₂ at 1000 K and 1 bar (−1.06 eV for I and −1.10 eV for O), so the growth that needs the least of those gases is taken, whether or not it is the best.", "It didn't settle on every site, so a lower one may have been missed.", "The closed shell at a charge of +2 came out unstable beside a stable open one, from whose structure it wasn't started. So a lower form or spin of it may have been missed, and its energy and levels aren't settled. By this method a hole also traps itself in the perfect crystal, by 0.73 eV, so no more than the rest of its depth binds it to the defect.", "These numbers aren't settled, and are only for information. With the Fermi level at the valence-band top, the formation energy came out at 1.90 eV at a charge of +2. Counted from the valence-band top, the runs put the level (+4/+1) at 1.41 eV and the level (0/−1) at 2.33 eV.", "With the Fermi level at the valence-band top, the formation energy is 0.68 eV at a charge of +3. By these runs that charge is never stable.", "With the Fermi level less than 0.45 eV above the valence-band top its energy is below zero, so it would form until it had pushed the Fermi level back.", "By this method, the last electron at a charge of −2 is bound hardly more deeply, if at all, than one that traps itself in the perfect crystal, which gains 1.68 eV with its self-interaction avoided. So it may belong or pass to the host, and that charge may not be stable. Its structure at a charge of +2 isn't described here, and may differ by bonds that are broken or made. No charge more positive than +4 was calculated, though it may reach one, so a level may be missing, and the formation energy too high. At a charge of −2, 0 and +1 it has moved so far that it is really an interstitial beside a vacancy. Only the nearest neighbours are listed, so longer bonds may be left out. HSE06 often makes so wide a gap too narrow, by a few tenths of an eV or, in the widest, by over 2 eV, so levels may lie further from one edge or both than is given, and one just inside the true gap may be missed. The edges' error also passes into the formation energies of charged states, and of those with a shallow or localised carrier.", "With two or more holes, this defect may have a lower structure than the search found, since the atoms around it can then bond or move in more ways than were tried. So the values that this is likeliest to change aren't given, and the others are for the structures that were found."]}, "run_times": {"this_property": ["Our DFT code, r²SCAN single point (68 atoms, 12 k-points): 31 s on 16 vCPUs (Intel Xeon).", "Our DFT code, HSE06 single point with band energies (68 atoms, 4 k-points, bands at 2 k-points): 6.9 min on 32 vCPUs (Intel Xeon).", "Our DFT code, r²SCAN single point with band energies (68 atoms, 16 k-points, bands at 4 k-points): 35 s on 16 vCPUs (Intel Xeon).", "Our DFT code, r²SCAN DFPT Γ-point phonons, permittivity and Born charges with their ground state (68 atoms, 12 k-points, further k-points of its own for the field's response): 17 min on 16 vCPUs (Intel Xeon).", "pydefect, finite-size charge corrections, 36 runs: 2 to 6 s each on 4 vCPUs, summing to 1.8 min.", "Our DFT code, r²SCAN single point, 9 runs (136 atoms, 1 k-point): from 79 s to 9.9 min (spin-polarised, charged cell) on 4 vCPUs (Intel Xeon), summing to 42 min.", "Our DFT code, r²SCAN single point with band energies (68 atoms, 16 k-points, bands at 12 k-points): 4.8 min on 4 vCPUs (Intel Xeon).", "Its runs, timed or not, include those on the perfect crystal, and any on an element, but not those behind its hull of competing phases."]}}